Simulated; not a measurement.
{"formula": "LiPb2BiSe4", "space_group": "P2/m", "property": "band gap", "method": {"name": "HSE06, without phonons or spin–orbit coupling, but for the values that name the coupling", "program": "dft", "known_error": "In our tests on 27 semiconductors to which it gave under 1 eV, HSE06 missed the measured gap by 0.2 eV on average."}, "notes": ["The change that spin–orbit coupling makes to the gap is from HSE06 made self-consistent with it.", "The gap with the coupling is the one to compare with measurement.", "In our tests on 16 gaps under 4 eV, HSE06 with the coupling was 0.2 eV narrower than measured on average, and it can be 1 eV narrower in an ionic crystal."], "caution": "Some of these results are doubtful; see the notes after them.", "values": {"band_gap_eV": 0.38, "gap_type": "direct", "valence_top_at": "Γ", "conduction_bottom_at": "Γ", "least_direct_gap_eV": 0.38, "band_gap_with_spin_orbit_eV": 0.12, "gap_type_with_spin_orbit": "indirect", "least_direct_gap_with_spin_orbit_eV": 0.51}, "structure": {"cell": {"a": 7.24, "b": 4.232, "c": 7.29, "beta": 108.73}, "sites": [["Li", "1a", 0, 0, 0], ["Pb", "1f", 0, 0.5, 0.5], ["Pb", "1g", 0.5, 0, 0.5], ["Bi", "1e", 0.5, 0.5, 0], ["Se", "2m", 0.2457, 0, 0.7699], ["Se", "2n", 0.2402, 0.5, 0.2331]], "relaxed_in": "r²SCAN+rVV10", "starting_structure": "a calculated one from the Alexandria database"}, "ground_state": {"method": "r²SCAN+rVV10", "program": "dft", "energy_above_hull_meV_per_atom": 29, "band_gap_eV": 0.25, "band_gap_with_spin_orbit_eV": 0.0, "magnetic_order": "none"}, "notes_on_the_results": {"notes": ["In so narrow a gap the coupling may have inverted the bands, which this calculation doesn't check."]}, "run_times": {"this_property": ["HSE06 single point with band energies, 7 runs (8 atoms): from 20 s to 35 s (both of those: 80 k-points, bands at 5 k-points) on 16 vCPUs, summing to 3.1 min.", "HSE06+SOC single point with band energies, 3 runs (8 atoms, 45 k-points): from 1.8 min (bands at 2 k-points) to 3.6 min (bands at 7 k-points) on 16 vCPUs, summing to 8.5 min.", "Together these used 3.1 vCPU-hours."]}}